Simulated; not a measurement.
{"step": "SiHI3* → SiI3* + H*", "face": "Mo₅Si₃(110)", "about": "Part of a network of reactions for the thermal atomic layer deposition of Mo5Si3 on itself. The slab was cut from the crystal at rev-vdW-DF2's lattice (a = 9.661, c = 4.905 Å), and is 6.8 Å thick, with its lowest 39% of atoms held and Si outermost. In rev-vdW-DF2 it had the lowest surface energy of 18 endings of 3 low-index faces that aren't polar, each in its smallest cell, at chemical potentials midway between those of the film's equilibria with its two neighbouring solids. In rev-vdW-DF2's tests of this slab with Cl, CO and an adatom, a finer k-mesh than the energies' moved an energy of adsorption by up to 0.01 eV (0.7%), a wider cell (where the site was the same) by 0.010 eV (0.5%), and more held layers by 0.11 eV (5.8%), where the percentages are of those energies' mean size.", "method": "Plane-wave PAW DFT in our DFT code. rev-vdW-DF2 made the structures and vibrations, from starts that learned potentials proposed, and r²SCAN+rVV10, optB88-vdW and RPBE are single points on those structures. optB88-vdW is close kin to rev-vdW-DF2, so their agreement shows little, and RPBE has no dispersion, so it binds large fragments too weakly. A star marks what is adsorbed. Each fragment is alone in its cell on a clean face, where a film that grows is crowded and rough. Energies are electronic, with no zero-point energy unless they say so. The slab is Mo30Si24, with its lowest 21 atoms held, in a cell of 1.01 nm² by 25 Å, with a dipole correction. Its k-mesh is 2×2 shifted for structures and 3×3 for energies, which are extrapolated from a Gaussian smearing of 0.2 eV. Each energy had a search for lower electronic states. rev-vdW-DF2's also tested for a magnet, and the other methods have spin only where it found one. Wavenumbers are with the slab held still, so by the reduced mass the stretch of a bond to one of its atoms is too low, by up to about half where that atom is much the lighter. Reactants and products are each at their lowest found, and apart, from runs that aren't among those timed here. For a metal complex that any cycle doses, a whole silane, H2, O2, O3 and N2O, that is only among the forms in which it lands from the gas. Free molecules and solids were relaxed in rev-vdW-DF2 too, in cells and meshes of their own, and each method has one cutoff for them and the slab. Atoms count as bonded within 1.22 times the sum of their covalent radii plus 0.1 Å, and hollows of different stacking aren't told apart.", "search": "The learned potential PET-MAD began 36 scans and 80 guesses with the bonds half made, and refined the lowest. Another learned potential climbed from 32 copies of the lowest tops. DFT tried 2 of the lowest paths, and a lower one may exist. Moves between sites and conformers are taken to be faster than the step. One calculator jumped between all these structures, which is the likely cause of any warning on its trajectory's energy.", "known_errors": ["Against 15 barriers of small molecules on Ru, Rh, Ir and NiAl, derived from measurements (three are those of functionals that match molecular beams, one of them RPBE), the mean absolute error was 0.41 eV (46% of the mean size) in rev-vdW-DF2, 0.50 (55%) in r²SCAN+rVV10, 0.35 (39%) in optB88-vdW and 0.16 (18%) in RPBE. On average rev-vdW-DF2 put the 7 from the gas 0.56 eV (77%) too low, the 5 splittings on the surface 0.29 eV (31%) too low and the 3 recombinations 0.28 eV (22%) too high. In rev-vdW-DF2, 29 differences between them of over 0.2 eV (0.87 on average) were 58% off, and 86% had the right sign. So rev-vdW-DF2 missed our pass mark (0.2 eV and 25%, with differences under 50% off and 85% right in sign). RPBE met it. Trends between faces are barely tested. No measured case had a halogen, a precursor or a large ligand, or was on Mo or a silicide.", "A random 162 steps were searched again on PET-MAD alone, about three times as hard and from another seed. In rev-vdW-DF2 its top was over 0.1 eV lower (about 14% of a typical barrier) in 24, and that much higher in 11. Only 10 of the lower ones were converged saddles that lead to the products, and those were at most 0.5 eV lower.", "As a test of the program alone, VASP made r²SCAN+rVV10 single points on the same structures for 1099 steps of smaller fragments without spin. Its barriers differed from our DFT code's by a mean 0.004 eV (0.6% of their mean size), and by at most 0.03."], "outcome": "The top is a saddle that was converged on DFT's forces, with a negative curvature along its mode. DFT relaxations from its two sides gave the structures before and after it. Those could stop at 0.05 eV/Å, so either may be a shelf and no true minimum. It's the highest point of a path of several stages, not all of which DFT followed. The reactants are still whole on both sides of this saddle, so it only changes how they're bound. ", "top_above_the_reactants_eV": {"r²SCAN+rVV10": 0.43, "optB88-vdW": 0.31, "RPBE": 0.42}, "top_above_the_free_molecule_eV": {"r²SCAN+rVV10": -0.47, "optB88-vdW": -0.61, "RPBE": 0.74, "signs": "differ, but only by RPBE's"}, "reaction_energy_eV": {"rev-vdW-DF2": -1.62, "r²SCAN+rVV10": -1.46, "optB88-vdW": -1.49, "RPBE": -0.94, "range": "0.68 eV, 49% of their mean size (0.16 eV without RPBE)", "signs": "agree"}, "rates": {"about": "By transition-state theory, at kT/h over the highest in free energy of the top and the two sides, with no tunnelling, diffusion or count of equivalent paths. Where two fragments meet, a constant is per site, and is to be multiplied by both coverages. The adsorbate's atoms vibrate harmonically on a rigid slab, with imaginary modes and those under 50 cm⁻¹ raised to that, which understates the entropy of what is loosely bound.", "°C": [200, 300, 400], "forward": {"rev-vdW-DF2_zero_point_change_to_the_top_eV": -0.02, "rev-vdW-DF2_prefactor_over_the_top_at_300_°C_per_s": "2.9e+12", "log10_rate_constant_per_s": {"rev-vdW-DF2": [9.0, 9.6, 10.0], "r²SCAN+rVV10": [8.2, 8.9, 9.5], "optB88-vdW": [9.4, 10.0, 10.3], "RPBE": [8.2, 9.0, 9.5], "range": [1.2, 1.1, 0.8], "range_without_RPBE": [1.2, 1.1, 0.8]}}, "backward": {"rev-vdW-DF2_zero_point_change_to_the_top_eV": 0.01, "rev-vdW-DF2_prefactor_over_the_top_at_300_°C_per_s": "5.7e+12", "log10_rate_constant_per_s": {"rev-vdW-DF2": [-8.3, -4.7, -2.1], "r²SCAN+rVV10": [-7.4, -3.9, -1.4], "optB88-vdW": [-6.5, -3.1, -0.8], "RPBE": [-1.8, 0.7, 2.5], "range": [6.5, 5.4, 4.6], "range_without_RPBE": [1.8, 1.6, 1.3]}}, "from_the_gas": {"about": "Of an ideal gas that is trapped at every collision, and then either leaves or takes this step, on 15 sites a nm².", "collisions_per_site_and_s_at_10_Pa": [4000.0, 3600.0, 3300.0], "log10_chance_per_collision": {"rev-vdW-DF2": [-0.1, -0.5, -1.0], "r²SCAN+rVV10": [-0.4, -1.0, -1.4], "optB88-vdW": [0.0, -0.2, -0.5], "RPBE": [-13.1, -11.5, -10.4], "range": [13.1, 11.3, 9.9], "range_without_RPBE": [0.4, 0.8, 0.9]}}}, "in_rev-vdW-DF2": {"apart": {"SiHI3*": "I to 2 Mo", "H*": "H to 2 Mo", "SiI3*": "I to 2 Mo (×2); Si to 1 Si"}, "along_the_path": {"before": {"eV_against_the_top_on_the_structures_mesh": -0.04, "parting_Si2–H3_Å": 1.54, "bonded": "I to 1 Mo and 1 Si; H to 1 Mo"}, "top": {"eV_against_the_top_on_the_structures_mesh": 0.0, "parting_Si2–H3_Å": 1.53, "bonded": "I to 1 Mo; H to 1 Mo"}, "after": {"eV_against_the_top_on_the_structures_mesh": -0.24, "parting_Si2–H3_Å": 1.54, "bonded": "H to 1 Mo"}}, "at_the_top": {"bonds_to_the_slab_Å": {"I1–Mo(s)": [3.36], "H3–Mo(s)": [1.98]}, "own_bonds_Å": {"I1–Si2": 2.5, "Si2–H3": 1.53, "Si2–I4": 2.46, "Si2–I5": 2.46}, "bader_charge_e": -0.11, "bader_charges_e": {"I1": -0.34, "Si2": 1.64, "H3": -0.6, "I4": -0.41, "I5": -0.4}, "work_function_eV": {"clean": 4.92, "with_it": 4.57}, "d_band_centre_of_the_bonded_atoms_when_clean_eV": -0.32, "largest_move_of_a_slab_atom_Å": 0.12, "wavenumbers_cm-1": "38i 9 20 26 29 41 60 70 104 246 359 377 443 551 1887", "structure_Å": "I1 0.00 0.00 2.34; Si2 0.69 2.40 2.50; H3 1.06 2.58 1.02; I4 -1.20 3.89 2.98; I5 2.74 2.91 3.78; Mo(s) -0.61 0.54 -0.92; Mo(s) 1.27 2.58 -0.94"}}, "notes": ["SiHI3* is taken as it lands from the gas, with no full bond from its Si to the slab. A form with one may be much lower, and may be the one in which it lands on another face.", "In RPBE the reactant lies above the free molecule at this structure, so that method's rates here mean little."], "doubts": ["Some of these results are doubtful; see the notes after them."], "notes_on_the_results": {"doubts": ["On PET-MAD the molecule broke as it landed in 23 of 112 tries, so it probably also has a faster way to split than this one."]}, "run_times": ["a search for a fragment's poses with the learned potential PET-MAD (59 atoms): 527 s on 16 vCPUs (AMD EPYC).", "a search for a step's saddles with the learned potential PET-MAD, 2 runs (59 atoms): 1,290 to 2,042 s each on 16 vCPUs (Intel Xeon).", "rev-vdW-DF2 search for a saddle and its ends in our DFT code, with the learned potential PET-MAD choosing the steps, 4 runs (59 atoms): 247 to 861 s each on 16 vCPUs (AMD EPYC, Intel Xeon).", "rev-vdW-DF2 relaxation of a slab in our DFT code (54 atoms): 20 s on 16 vCPUs (AMD EPYC).", "rev-vdW-DF2 single point on a slab in our DFT code, with a search for lower electronic states, 3 runs (54 to 59 atoms): 17 to 303 s each on 16 vCPUs (AMD EPYC, Intel Xeon).", "r²SCAN+rVV10 single point on a slab in our DFT code, with a search for lower electronic states, 2 runs (54 to 59 atoms): 51 to 162 s each on 16 vCPUs (AMD EPYC, Intel Xeon).", "optB88-vdW single point on a slab in our DFT code, with a search for lower electronic states, 2 runs (54 to 59 atoms): 41 to 164 s each on 16 vCPUs (Intel Xeon).", "RPBE single point on a slab in our DFT code, with a search for lower electronic states, 2 runs (54 to 59 atoms): 22 to 41 s each on 16 vCPUs (AMD EPYC, Intel Xeon).", "searches for saddles and their ends with a learned potential, and not DFT (59 atoms): 19 s on one shared H100.", "rev-vdW-DF2 force constants of an adsorbate by finite differences in our DFT code (59 atoms): 299 s on 16 vCPUs (Intel Xeon)."]}